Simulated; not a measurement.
{"formula": "La2Pd4Al3Si", "space_group": "P-4m2", "property": "optical response and colour of a metal", "method": {"name": "r²SCAN", "program": "dft", "known_error": "In our tests on 21 metals, its reflectance near 633 nm missed the measured one by 4 percentage points in the median, but by 19 to 28 in copper, TiN and AuAl₂, and in an earlier test by 38 in VN."}, "notes": ["The spectrum is that of independent particles, without local fields or spin–orbit coupling. The free electrons' damping isn't calculated, but taken as 0.1 eV. The transitions between bands are smeared by 0.1 eV, and their lifetimes, which would smooth peaks and dips, are left out.", "A reflectance is a flat surface's at normal incidence, and the colour is that of its mirror reflection in daylight. They and ε are means over polarisations. The film is free-standing and has that mean ε, and the sunlight is AM1.5G. The sphere is far smaller than the wavelength, and a value for a range is a mean over photon energy.", "r²SCAN misplaces the f levels of La, so the transitions from or to them are unreliable.", "The lowest plasmon is taken as the first energy at which ε₁ rises through zero with an ε₂ under 2, or under 5 if that zero is sharp. The strongest peak of energy loss can lie far higher. Over 8 eV ε₁ often grazes zero, so the plasmon can be many eV wide, and another zero could have counted. Its energy hasn't been tested against measurement."], "structure": {"cell": {"a": 4.392, "c": 10.047}, "sites": [["La", "2g", 0, 0.5, 0.2545], ["Pd", "1a", 0, 0, 0], ["Pd", "1b", 0.5, 0.5, 0], ["Pd", "2g", 0, 0.5, 0.6233], ["Al", "1c", 0.5, 0.5, 0.5], ["Al", "2g", 0, 0.5, 0.8777], ["Si", "1d", 0, 0, 0.5]], "relaxed_in": "r²SCAN", "starting_structure": "a calculated one from the Alexandria database"}, "values": {"unscreened_plasma_energy_of_free_electrons_eV": 4.13, "least_unscreened_plasma_energy_over_polarisations_eV": 2.85, "polarisation_of_plasmon_and_onset": "across c", "lowest_plasmon_eV": 12.32, "interband_onset_eV": null, "reflectance_percent": {"450 nm": 47, "550 nm": 55, "633 nm": 61, "650 nm": 62}, "permittivity_at_633_nm": {"ε1": -6.9, "ε2": 13}, "interband_ε2": {"0.5 eV": 98, "0.75 eV": 57, "1 eV": 32, "1.25 eV": 25, "1.5 eV": 17, "2 eV": 12, "3 eV": 6.0, "5 eV": 6.6}, "plasmonic_quality_−ε1/ε2_at_633_nm": 0.54, "colour_CIELAB": {"L*": 80, "a*": 0, "b*": 8, "C*": 8}, "sunlight_absorbed_by_an_opaque_piece_percent": 36, "daylight_through_a_10_nm_film_percent": 35, "width_of_hyperbolic_range_eV": 0.0, "absorption_of_a_small_sphere_in_water_um2_per_um3": {"400 to 700 nm": 29, "700 to 1350 nm": 5.5}, "mean_interband_ε2_from_800_to_2500_nm": 41}, "ground_state": {"method": "r²SCAN", "program": "dft", "energy_above_hull_meV_per_atom": 39, "magnetic_order": "none"}, "notes_on_the_results": {"notes": ["The free electrons' plasma energy is 4.13 eV (4.6 across c and 2.8 along c). The plasmon is given for light polarised across c, where the crystal conducts best. That polarisation's ε₁ first rises through zero at 3.33 eV, but with an ε₂ of 5.7 that is too damped to count as a plasmon. The lowest zero that is sharp, or has little loss, is the plasmon at 12.32 eV.", "Up to 8 eV, the mean ε₂ of the transitions between bands has a local peak of 8.0 at 4.5 eV. For light polarised across c, the ε₂ of the transitions between bands is already over 1 at 0.3 eV, the lowest energy that is looked at, so no onset is given. A clear window, in which it stays under 1 just above the plasmon, is looked for only where the plasmon lies under 5 eV.", "At 633 nm, depending on the polarisation, it reflects 59% across c and 65% along c, a contrast of 6 points.", "Between 0.5 and 5 eV, a small sphere of it in water absorbs with its most prominent peak at 3.00 eV, where its cross-section for each volume is 46 μm² per μm³ and ε is −2.0 + 5.7i for the polarisation that absorbs most. By 5 eV that cross-section has risen further, to 67. The sphere's plasmon needs ε₁ near −3.5 and a small ε₂.", "From 5.46 eV to 6.33 eV, ε₁ is negative for one polarisation and positive for another, and that is the widest of several such stretches. But to count as hyperbolic it has to be larger in size than ε₂ in both, and no such range is 0.05 eV wide. Within that stretch it comes nearest at 6.04 eV, where ε is 0.91 + 5.8i across c and −1.4 + 6.3i along c."]}, "run_times": {"this_property": ["r²SCAN single point with independent-particle optics (10 atoms, 294 k-points, 147-point k-mesh for the optics, 159 bands, k·p interpolation between the k-points): 1.9 min on 4 vCPUs (AMD EPYC)."]}}